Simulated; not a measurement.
{"formula": "YAgGa2Al", "space_group": "I-4m2", "property": "electric field gradients and quadrupole couplings", "method": {"name": "r²SCAN", "program": "dft", "known_error": "In our tests on 74 crystals, 83 quadrupole couplings of various elements lay typically 10% from the measured ones, and within 25% four times in five, though small ones can be far off."}, "notes": ["The gradients are for atoms at rest. Vzz is the tensor's principal value of largest size. A coupling is the size of eQVzz/h, for the isotope's tabulated quadrupole moment Q (Stone, IAEA, INDC(NDS)-0833, 2021)."], "caution": "Some of these results are doubtful; see the notes after them.", "values": {"sites": {"Y": {"Vzz_1e21_V_per_m2": 3.12, "asymmetry": 0.0}, "Ag": {"Vzz_1e21_V_per_m2": -4.13, "asymmetry": 0.0}, "Ga": {"Vzz_1e21_V_per_m2": -0.54, "asymmetry": 0.48, "isotope": "69Ga", "quadrupole_coupling_size_MHz": 2.25, "highest_NQR_line_MHz": 1.17}, "Al": {"Vzz_1e21_V_per_m2": -1.07, "asymmetry": 0.0, "Vzz_axis": "along c", "isotope": "27Al", "quadrupole_coupling_size_MHz": 3.8, "highest_NQR_line_MHz": 1.14}}}, "structure": {"cell": {"a": 4.135, "c": 11.076}, "sites": [["Y", "2a", 0, 0, 0], ["Ag", "2c", 0, 0.5, 0.25], ["Ga", "4e", 0, 0, 0.3917], ["Al", "2d", 0, 0.5, 0.75]], "relaxed_in": "r²SCAN", "starting_structure": "a calculated one from the Alexandria database"}, "ground_state": {"method": "r²SCAN", "program": "dft", "energy_above_hull_meV_per_atom": 0, "magnetic_order": "none"}, "notes_on_the_results": {"notes": ["By Löwdin's projections, Al's p orbital along the axis of Vzz holds 0.77 electrons, and the two across it 0.75 each on average. These counts move charge from anions to cations, so they compare only between sites with like neighbours, and to about 0.03 electron. In our tests an imbalance of under 0.2 electron followed the gradient poorly.", "At Y, Ag and Ga, a coarser mesh of k-points may change the gradient by up to a quarter, or by 0.04 × 10²¹ V/m² where it is small."]}, "run_times": {"this_property": ["r²SCAN single point with electric field gradients, 2 runs (5 atoms): 21 s (1,944 k-points) and 39 s (4,000 k-points) on 4 vCPUs (AMD EPYC).", "r²SCAN single point (5 atoms, 864 k-points): 19 s on 4 vCPUs (AMD EPYC).", "Together these used 5.3 vCPU-minutes."]}}